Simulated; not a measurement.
{"formula": "CaAlSn", "space_group": "P6_3/mmc", "property": "plasma frequency and Fermi velocity", "method": {"name": "r²SCAN", "program": "The DFT code and BoltzTraP2 26.3.1", "known_error": "In our tests on 28 metals, its plasma frequencies missed the measured ones by 13% in the median and were mostly too high, most of all in the magnets Fe and FeSn, at 1.7 and 2.6 times the measured."}, "notes": ["BoltzTraP2 interpolated the bands from 6468 irreducible k-points. The sums over the Fermi surface are at 300 K, without spin–orbit coupling. The plasma frequency is Drude's, unscreened. All electrons are taken to have one mean free path λ, which isn't calculated. Correlations that make electrons heavier are left out."], "caution": "The crystal's structure or ground state is in some doubt; see the notes after the results.", "values": {"plasma_frequency_eV": 1.82, "rms_fermi_velocity_1e5_m_per_s": 5.49, "resistivity_times_mean_free_path_1e-16_ohm_m2": 85.4, "lowest_plasma_frequency_eV": 1.44, "highest_plasma_frequency_eV": 1.98, "resistivity_times_mean_free_path_along_best_axis_1e-16_ohm_m2": 70.9, "resistivity_times_mean_free_path_along_worst_axis_1e-16_ohm_m2": 144}, "structure": {"cell": {"a": 4.53, "c": 17.525}, "sites": [["Ca", "2a", 0, 0, 0], ["Ca", "2b", 0, 0, 0.25], ["Al", "4f", "1/3", "2/3", 0.1622], ["Sn", "4f", "1/3", "2/3", 0.6147]], "relaxed_in": "r²SCAN", "starting_structure": "a calculated one from the Alexandria database"}, "ground_state": {"method": "r²SCAN", "program": "dft", "energy_above_hull_meV_per_atom": 11, "magnetic_order": "none"}, "notes_on_the_results": {"notes": ["The plasma frequency is 1.98 eV in the ab plane and 1.44 along c, with a root mean square of 1.82. On their own k-mesh, these sums have 0.11 states per eV and atom at the Fermi level.", "The resistivity times λ is 70.9 × 10⁻¹⁶ Ω m² in the ab plane and 144 along c, with a harmonic mean of 85.4.", "The remaining notes are on the crystal's structure and ground state.", "Learned potentials relaxed some other structures of this formula and put them higher, and DFT didn't calculate them, so one may still be lower."]}, "run_times": {"this_property": ["r²SCAN single point with band energies (12 atoms, 243 k-points, bands at 28 k-points): 21 s on 4 vCPUs (AMD EPYC).", "r²SCAN single point with band energies, 15 runs (12 atoms, 243 k-points): from 10 s (bands at 176 k-points) to 61 s (bands at 2,156 k-points) on 16 vCPUs (AMD EPYC), summing to 6.8 min.", "BoltzTraP2, band interpolation and Boltzmann transport, 6 runs (12 atoms, 6 bands): from 2 s (28 irreducible k-points) to 44 s (2,400 irreducible k-points) on 4 vCPUs (AMD EPYC), summing to 64 s.", "BoltzTraP2, band interpolation and Boltzmann transport (12 atoms, 6 bands, 6,468 irreducible k-points): 4.6 min on 32 vCPUs (AMD EPYC).", "Together these used 4.4 vCPU-hours."]}}